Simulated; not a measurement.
{"formula": "Tl3Sc2US6", "space_group": "C2/m", "property": "Bader charges", "method": {"name": "r²SCAN, with Bader's analysis of the density", "program": "our DFT code", "known_error": "In our tests on over 100 crystals, our DFT code's and VASP's mean charges of an element differed by 0.01 e in the median, and by about 0.3 e at most, in perchlorates, where our DFT code's match a calculation with all the electrons."}, "notes": ["A Bader charge is not an oxidation state: in a salt it's usually smaller, and in an alloy it also counts how the atoms share the space.", "Our own script averages the atoms' charges, and gives any maximum of the density on a bond between two like atoms of a non-metal or metalloid to those atoms.", "The values leave out spin–orbit coupling.", "The remaining notes are on the crystal's structure and ground state.", "A partly filled 5f shell has several states in r²SCAN, and a calculation can end in one that is up to 0.1 eV per atom above the lowest, with another gap and another ranking of the magnetic orders.", "The ground state's moments on uranium are the spins alone, without the orbital moments that spin–orbit coupling brings. The real moments on uranium, and their order, may be quite different, or they may vanish.", "r²SCAN puts the filled 5f levels of uranium too high and the empty ones too low, so the real gap may be much wider than r²SCAN's.", "The ground state's two gaps alone don't show whether spin–orbit coupling has inverted the bands.", "With spin–orbit coupling a gap in r²SCAN is usually too narrow, unless the bands are inverted, so it needn't be nearer the real one than the gap without.", "r²SCAN can choose the wrong magnetic order, or give one to a crystal that really has none."], "values": {"mean_charges_e": {"Tl": 0.6, "Sc": 1.86, "U": 1.98, "S": -1.25}, "mean_basin_volumes_Å3": {"Tl": 29.2, "Sc": 10.5, "U": 20.6, "S": 28.0}}, "structure": {"cell": {"a": 6.756, "b": 11.679, "c": 7.856, "beta": 106.6}, "sites": [["Tl", "2a", 0, 0, 0], ["Tl", "4g", 0, 0.3355, 0], ["Sc", "4h", 0, 0.1665, 0.5], ["U", "2d", 0, 0.5, 0.5], ["S", "4i", 0.2118, 0, 0.6899], ["S", "8j", 0.24, 0.3242, 0.6931]], "relaxed_in": "r²SCAN", "starting_structure": "a calculated one from the Alexandria database"}, "ground_state": {"method": "r²SCAN", "program": "our DFT code", "energy_above_hull_meV_per_atom": 23, "magnetic_order": "antiferromagnetic"}, "run_times": {"this_property": ["Our DFT code, r²SCAN single point with Bader charges (24 atoms, 80 k-points, spin-polarised): 97 s on 16 vCPUs (Intel Xeon)."]}}